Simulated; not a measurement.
{"step": "the O vacancy + H₂ → 2 H on its cations", "site": "a vacancy of O", "place": "5.1 Å into the amorphous HfO₂ from interface 1, amorphous In₃GaZn₂O₈ under amorphous HfO₂", "stack": "amorphous HfO₂ on amorphous In₃GaZn₂O₈", "series": ["the reactions of one O vacancy (at O221, a vacancy of O) in a stack of amorphous HfO₂ on amorphous In₃GaZn₂O₈, by the reagent", "the step the O vacancy + H₂ → 2 H on its cations, at the O vacancy of amorphous HfO₂ in a stack of amorphous HfO₂ on amorphous In₃GaZn₂O₈, by its depth at interface 1, amorphous In₃GaZn₂O₈ under amorphous HfO₂", "the O vacancy + H₂ → 2 H on its cations, at the vacancy that O221 leaves in a stack of amorphous HfO₂ on amorphous InGa₃Zn₂O₈, and in stacks made from the same glass, by the channel's share of In among In and Ga"], "model": "The clean cell has 260 atoms and is 11.0 × 11.0 Å in the plane. It repeats 14 Å of amorphous In₃GaZn₂O₈ and 12 Å of amorphous HfO₂, with no vacuum. The periodic stack has 14 Å of amorphous In₃GaZn₂O₈ and 12 Å of amorphous HfO₂, with two abrupt interfaces and no hydrogen. Both glasses were melted and quenched together, with walls to keep their cations from mixing, on the learned potential NEP89, and then annealed on the learned potential PET-MAD, while a restraint kept the layers from polarising along the normal. This one was chosen from 8 that r²SCAN relaxed, by their energies, gaps, built-in fields and odd coordinations. It was quenched as InGaZnO₄, and In then replaced half of the Ga, evenly in depth and on the sites with more neighbours. r²SCAN aged it by keeping whichever of 812 local disturbances lowered it, and relaxed its atoms and its period at a fixed area. The glass rearranged on that replacement, with atoms moving by up to 2.3 Å, so a site may have other neighbours than in the InGaZnO₄ stack. The disorder of so small a cell leaves a built-in field of about 0.4 V/nm in the amorphous In₃GaZn₂O₈, in r²SCAN. It is one model of many possible local structures.", "method": "Plane-wave PAW DFT in our DFT code, with waves that fade out about a cutoff of 510 eV and end at 561, the one k-point (¼, ¼, ¼) and 0.01 eV of Gaussian smearing. A model of springs sketched routes for this step, with its possible partners and the sides from which they meet. PET-MAD and another learned potential followed those, and proposed 2 routes. The meta-GGA r²SCAN took a single point at each one's top, and relaxed the ends of each, with all atoms free in a fixed lattice. It ran a climbing-image nudged elastic band of five inner images on 1 of them. The values in the screened hybrid HSE06, the double range-separated hybrid HISS, r²SCAN+rVV10 and the GGA RPBE are single points on r²SCAN's structures. The periodic images of each stage's fitted dipole are removed by this study's own model of layered dielectrics. Every functional's start, top and end were solved with a search for lower electronic states. This is one step at one site of one model, and another mechanism can be lower. The energies have no vibrations, tunnelling or temperature.", "known_errors": "Against 10 measured activation energies of H₂'s reaction with dangling bonds and of the H's loss, with zero-point terms, HSE06 was 0.35 eV off on average (16% of their size). That missed our marks, but beat predicting no change between like cases. The others' mean misses were: HISS 0.36 eV (17%), r²SCAN 0.39 eV (18%). At the Si and Ge of a channel, its barriers counted from H₂ in the gas were on average 0.33 eV too low (21%), and its energies to free an H atom 0.48 eV too high (18%). Some of the measured barriers count from H₂ dissolved in the oxide, which could move that first error by 0.1 eV (6%) either way. Those are all in Si, SiGe, SiC or SiO₂, and no other material's, passivant's or step's energy was checked. In 162 cases drawn at random, a wider search from another seed found a top over 0.1 eV lower in r²SCAN for 11, by up to 1.05 eV (65% of its barrier). In 124 cases, VASP's r²SCAN barrier on the same structures differed by 0.01 eV on average (0.9%).", "notes": ["In r²SCAN an atom over 5 Å away moves by over 0.4 Å between the ends, so the energies may include a change in the stack itself.", "The hybrids' values are single points on r²SCAN's path.", "In HSE06, HISS, r²SCAN, r²SCAN+rVV10 and RPBE the start has two electrons in the stack's own bands, or on atoms further from the site. Its energy then may depend on this thin cell, so no barrier or reaction energy uses it.", "In HSE06, HISS, r²SCAN, r²SCAN+rVV10 and RPBE the top has an electron in the stack's own bands, or on atoms further from the site. Its energy then may depend on this thin cell, so no barrier or reaction energy uses it."], "conventions": "The reaction energy is the end's less the start's. Each is this route's own local minimum, with the reactants or the products side by side, and their lowest form can lie well under it. Atoms keep their numbers in the clean stack, but for added ones and the site's own H, which follow those, and z runs across the layers. Each near atom is given in one periodic image, so a bond may cross the cell's edge. An IAO charge is an atom's charge in our DFT code's intrinsic atomic orbitals.", "bonds_in_r²SCAN": {"broken": ["In5–O260", "Hf144–O195", "Hf164–O201", "H261–H262"], "formed": ["In5–O191", "In5–O195", "In9–O250", "In27–O207", "Hf153–H261", "Hf164–H261", "Hf167–H262", "Hf172–O201", "Hf173–O201"]}, "paths": {"r²SCAN": {"note": "These energies are of the electronic state that the band followed. With the atoms unmoved, the search for lower states lowered the top by 0.29 eV. Only the start, top and end were searched.", "distance_along_it_angstrom": [0.0, 0.86, 1.74, 2.54, 3.29, 4.07, 4.83], "uncorrected_energy_eV": [0.0], "lengths_angstrom": {"In5–O191": [2.79, 2.6, 2.54, 2.46, 2.4, 2.31, 2.22], "In5–O195": [3.47, 3.43, 3.38, 3.31, 3.24, 3.02, 2.45], "In5–O260": [2.27, 2.32, 2.35, 2.42, 2.5, 2.68, 3.14], "In9–O250": [2.7, 2.58, 2.52, 2.44, 2.4, 2.38, 2.37], "In27–O207": [2.65, 2.61, 2.55, 2.42, 2.35, 2.32, 2.31], "Hf144–O195": [2.43, 2.43, 2.47, 2.53, 2.59, 2.73, 3.09], "Hf153–H261": [3.15, 3.27, 3.25, 3.11, 2.59, 2.11, 2.09], "Hf164–O201": [2.24, 2.7, 3.41, 3.71, 3.8, 3.79, 3.81], "Hf164–H261": [2.29, 2.24, 2.29, 1.93, 1.87, 1.93, 1.94], "Hf167–H262": [3.14, 2.78, 2.53, 2.14, 1.93, 1.97, 1.97], "Hf172–O201": [3.85, 3.52, 3.05, 2.83, 2.77, 2.73, 2.68], "Hf173–O201": [3.7, 3.31, 2.7, 2.33, 2.25, 2.28, 2.3], "H261–H262": [0.76, 0.76, 0.76, 1.14, 2.0, 2.16, 2.16]}}}, "hydrogen's_vibrations_in_r²SCAN": {"moving_atoms_with_all_others_held": ["H261", "H262"], "harmonic_modes_per_cm": {"start": [370, 473, 500, 781, 1045, 4110], "top": ["797i", 495, 587, 760, 1398, 1439], "end": [725, 788, 851, 1184, 1475, 1734]}, "zero_point_energy_to_add_eV": {"barrier": {"H": -0.161, "D": -0.114}, "reverse_barrier": {"H": -0.129, "D": -0.091}, "reaction_energy": {"H": -0.032, "D": -0.023}}}, "electrons_in_HSE06": {"gap of amorphous In₃GaZn₂O₈, eV": 2.26, "start": {"iao_charges": {"H261": 0.02, "H262": 0.07, "Hf164": 1.53, "Hf167": 1.49}}, "top": {"iao_charges": {"H261": -0.04, "H262": -0.14, "Hf164": 1.38, "Hf167": 1.46}, "hirshfeld_spins": {"Hf164": 0.25, "H261": 0.23, "H262": 0.15, "Hf167": 0.13}}, "end": {"iao_charges": {"H261": -0.29, "H262": -0.31, "Hf164": 1.4, "Hf167": 1.46}, "localised orbitals over the valence edge of amorphous In₃GaZn₂O₈": [{"eV": 0.16, "spin": "both", "filling": 1.0, "largest_shares": {"H261": 0.38, "H262": 0.1, "O202": 0.09, "O126": 0.07}}]}}, "ends_in_r²SCAN": {"start": [{"atom": "H261", "bonds_angstrom": {"H262": 0.759}}, {"atom": "H262", "bonds_angstrom": {"H261": 0.759, "Hf164": 2.217}, "bond_angles_degrees": [85.6]}, {"atom": "Hf164", "bonds_angstrom": {"O88": 2.01, "O117": 2.038, "O248": 2.126, "O73": 2.193, "H262": 2.217, "O201": 2.239, "O198": 2.256}}, {"atom": "Hf167", "bonds_angstrom": {"O92": 1.917, "O254": 2.023, "O201": 2.068, "O139": 2.149, "O243": 2.199, "O246": 2.286}}], "end": [{"atom": "H261", "bonds_angstrom": {"Hf164": 1.942, "Hf153": 2.094}, "bond_angles_degrees": [109.1]}, {"atom": "H262", "bonds_angstrom": {"Hf164": 1.943, "Hf167": 1.973}, "bond_angles_degrees": [151.7]}, {"atom": "Hf164", "bonds_angstrom": {"H261": 1.942, "H262": 1.943, "O248": 2.071, "O88": 2.071, "O117": 2.11, "O198": 2.172, "O73": 2.36}}, {"atom": "Hf167", "bonds_angstrom": {"O92": 1.943, "H262": 1.973, "O254": 2.049, "O139": 2.15, "O201": 2.17, "O243": 2.281, "O246": 2.354}}]}, "near_atoms_in_r²SCAN_angstrom": {"start": {"H262": [-0.21, 1.11, 0.55], "H261": [0.37, 0.76, 0.9], "Hf164": [1.08, 1.08, -1.25], "Hf167": [-0.71, -1.96, 0.11], "O92": [0.94, -2.14, 1.08], "O254": [-1.61, -1.11, 1.71], "O198": [-0.7, 2.43, -0.97], "O201": [-0.38, -0.61, -1.42], "O88": [2.55, -0.29, -1.14], "O126": [0.41, 0.35, 3.04], "O131": [-2.34, 1.68, 1.27], "O202": [2.72, -0.34, 1.37], "O117": [1.27, 0.52, -3.2], "Hf176": [-1.62, 0.65, 2.93], "Hf166": [1.56, -1.3, 2.76], "O248": [2.31, 2.22, 0.06], "O139": [-0.02, -3.61, -1.08], "Hf159": [-2.42, 3.24, -0.03], "Hf153": [3.31, 1.49, 1.76], "O243": [-2.5, -2.84, -0.79], "O73": [1.63, 2.92, -2.3], "O246": [-1.39, -3.81, 1.27], "O135": [2.05, 2.75, 2.7], "O199": [-0.88, 4.11, 1.5], "Hf172": [-4.1, -1.58, -1.51], "Hf146": [-0.17, 3.98, -2.21], "O184": [2.84, 0.44, 3.7], "Hf173": [-1.68, -3.9, -2.51], "Zn57": [2.54, 1.9, -3.91], "O195": [-3.7, 1.52, -5.86], "Hf144": [5.18, 0.7, -5.0], "O191": [-0.57, 1.82, -6.79], "O207": [-3.6, -4.61, 7.03], "O250": [-2.47, 4.18, -7.61], "In5": [-2.29, 2.55, -8.86], "In27": [-4.18, -3.92, 9.52], "In9": [-3.32, 5.13, -9.99], "O260": [-2.98, 3.22, -10.92]}, "top, those over 0.1 Å from the start": {"H262": [0.0, 0.0, 0.0], "H261": [0.49, 0.76, 0.7], "Hf164": [1.18, 1.23, -1.05], "O201": [-1.21, -1.46, -1.97], "O202": [2.82, -0.4, 1.43], "O117": [1.08, 0.52, -3.02], "O248": [2.49, 2.34, 0.08], "O243": [-2.6, -3.02, -0.73], "Hf172": [-3.99, -1.57, -1.46], "Hf173": [-1.62, -3.67, -2.56], "Zn57": [2.37, 1.79, -3.89], "O191": [-0.7, 1.91, -6.9], "O250": [-2.48, 4.26, -7.77], "In5": [-2.23, 2.48, -8.73], "In27": [-4.11, -3.94, 9.39]}, "end, those over 0.1 Å from the start": {"H262": [-0.13, -0.1, -0.31], "H261": [1.34, 0.81, 1.0], "Hf164": [1.2, 1.19, -0.9], "O198": [-0.57, 2.45, -0.88], "O201": [-1.27, -1.49, -1.98], "O88": [2.65, -0.28, -0.98], "O202": [3.16, -0.58, 1.67], "O117": [1.07, 0.49, -2.89], "O248": [2.61, 2.41, 0.01], "Hf153": [3.22, 1.41, 1.68], "O243": [-2.55, -3.06, -0.7], "O73": [1.7, 3.01, -2.33], "O246": [-1.31, -3.83, 1.33], "O199": [-0.76, 4.16, 1.64], "Hf172": [-3.89, -1.58, -1.44], "O184": [2.72, 0.44, 3.81], "Hf173": [-1.58, -3.7, -2.53], "Zn57": [2.31, 1.75, -3.82], "O195": [-3.35, 1.7, -6.17], "Hf144": [5.01, 0.69, -4.95], "O207": [-3.6, -4.58, 7.14], "O250": [-2.43, 4.26, -7.76], "In5": [-2.2, 2.3, -8.25], "In27": [-4.1, -3.94, 9.3], "In9": [-3.34, 4.9, -9.85], "O260": [-3.13, 3.2, -11.11]}}, "run_times": ["r²SCAN relaxation in our DFT code (260 atoms): 135 s on 16 vCPUs (AMD EPYC).", "r²SCAN single point with a search for lower states in our DFT code, 5 runs (259 to 261 atoms): 209 to 1,024 s each on 32 vCPUs (AMD EPYC, Intel Xeon).", "sketches of the reaction's routes from a model of springs: 6 s on 2 vCPUs (AMD EPYC).", "searches for saddles and their ends with a learned potential, and not DFT (261 atoms): 29 s on one shared H100.", "r²SCAN single point in our DFT code, 2 runs (261 atoms): 136 to 137 s each on 16 vCPUs (AMD EPYC).", "r²SCAN relaxation of a reaction's end in our DFT code, 5 runs (259 to 261 atoms): 258 to 543 s each on 16 vCPUs (AMD EPYC).", "search of the reaction's routes with the learned potential PET-MAD (261 atoms): 1,690 s on 16 vCPUs (AMD EPYC).", "r²SCAN elastic band in our DFT code (261 atoms): 1,851 s on 32 vCPUs (AMD EPYC).", "HSE06 single point with a search for lower states in our DFT code, 2 runs (261 atoms): 67 to 82 s each on one H200.", "HSE06 single point with a search for lower states in our DFT code, 3 runs (259 to 261 atoms): 63 to 72 s each on one H100.", "HISS single point with a search for lower states in our DFT code, 4 runs (259 to 261 atoms): 79 to 144 s each on one H200.", "HISS single point with a search for lower states in our DFT code (261 atoms): 104 s on one H100.", "RPBE single point with a search for lower states in our DFT code, 5 runs (259 to 261 atoms): 126 to 282 s each on 32 vCPUs (AMD EPYC, Intel Xeon).", "r²SCAN+rVV10 single point with a search for lower states in our DFT code, 5 runs (259 to 261 atoms): 152 to 785 s each on 32 vCPUs (AMD EPYC).", "r²SCAN displacements of hydrogen in our DFT code, 3 runs (261 atoms): 535 to 1,347 s each on 16 vCPUs (AMD EPYC)."]}